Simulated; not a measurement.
{"formula": "UH4C8O6", "space_group": "P-1", "property": "orbital make-up of the electronic states", "method": {"name": "r²SCAN+rVV10, with Löwdin's projections of the states", "program": "our DFT code", "known_error": "In our tests on 61 crystals, our DFT code and VASP agreed within 0.05 eV on a centre and 1 point on a share nine times in ten, but another choice of orbitals often changes a share by 10 to 60% of itself, and typically moves a centre by 0.1 eV, or by 0.3 for an early metal's d and 0.7 for a metal's p."}, "notes": ["Our DFT code projects the states on free atoms' orbitals, made orthogonal by Löwdin's method, and our own script averages over energy, so counts and shares are approximate.", "A shell's centre is the mean energy of the middle 80% of its filled states, over all its element's atoms, and its marks are the means around their 10% and 90% points. Its count includes its share of the bonds, so a formally empty shell has one too.", "What a shell has below the lowest energy that is counted, as in the 2s bands of N, O and F, is left out, so its count can be short.", "Energies are from the valence-band top, and states are counted down to −12 eV. A shell may have gaps between its marks, so its centre is a mean and needn't be a level. Weight in a distant band can pull a mark far out, and the centre too.", "In reality the 5f states of U are much changed by spin–orbit coupling and by correlation, which are left out, so their figures are only a rough guide.", "The shares of the highest filled and the lowest empty state are means over any states that are degenerate with them. Those within 0.3 eV can differ, since a flatter band nearby can outweigh that state.", "The rest of the states lies in shells that aren't named, such as most elements' outer s, or in no orbital, as between the atoms. Most metals' empty p shells aren't projected on, so their neighbours' counts and shares take in part of that weight.", "The d shell of U is wide enough to take in part of the neighbours' states, so its weight in the filled states can be too high.", "The remaining notes are on the crystal's structure and ground state.", "The gap in r²SCAN+rVV10 is typically 20 to 30% too narrow, by our tests.", "With spin–orbit coupling a gap in r²SCAN+rVV10 is usually too narrow, so it needn't be nearer the real one than the gap without."], "values": {"filled_shells": {"U 6d": {"electrons_per_atom": 1.7, "centre_eV": -3.92, "lower_mark_eV": -7.6, "upper_mark_eV": -2.1}, "U 5f": {"electrons_per_atom": 2.6, "centre_eV": -2.05, "lower_mark_eV": -4.7, "upper_mark_eV": -0.9}, "H 1s": {"electrons_per_atom": 0.7, "centre_eV": -5.11, "lower_mark_eV": -9.1, "upper_mark_eV": -2.3}, "C 2p": {"electrons_per_atom": 2.6, "centre_eV": -4.5, "lower_mark_eV": -9.3, "upper_mark_eV": -0.6}, "O 2p": {"electrons_per_atom": 4.5, "centre_eV": -3.22, "lower_mark_eV": -7.1, "upper_mark_eV": -1.2}}, "shares_within_0.3_eV_of_the_valence_band_top_percent": {"C 2p": 97, "O 2p": 2, "the rest": 1}, "shares_within_0.3_eV_of_the_conduction_band_bottom_percent": {"U 5f": 94, "C 2p": 3, "O 2p": 2, "the rest": 1}, "shares_of_the_highest_filled_state_percent": {"C 2p": 98, "O 2p": 1}, "shares_of_the_lowest_empty_state_percent": {"U 5f": 94, "C 2p": 4, "O 2p": 1, "the rest": 1}}, "structure": {"cell": {"a": 5.04, "b": 5.535, "c": 8.326, "alpha": 90.61, "beta": 86.69, "gamma": 69.89}, "sites": [["U", "1a", 0, 0, 0], ["H", "2i", 0.2189, 0.2105, 0.4947], ["H", "2i", 0.285, 0.4395, 0.2493], ["C", "2i", 0.3413, 0.3374, 0.4958], ["C", "2i", 0.3772, 0.4661, 0.3594], ["C", "2i", 0.4235, 0.237, 0.7838], ["C", "2i", 0.4642, 0.371, 0.6366], ["O", "2i", 0.0092, 0.7335, 0.8762], ["O", "2i", 0.238, 0.1309, 0.789], ["O", "2i", 0.4226, 0.7674, 0.1]], "relaxed_in": "r²SCAN+rVV10", "starting_structure": "a measured one from the Crystallography Open Database"}, "ground_state": {"method": "r²SCAN+rVV10", "program": "our DFT code", "energy_above_hull_meV_per_atom": 165, "magnetic_order": "none"}, "run_times": {"this_property": ["Our DFT code, r²SCAN+rVV10 single point with density of states (19 atoms, 90 k-points, 924-point k-mesh for the density of states): 35 s on 16 vCPUs (AMD EPYC)."]}}